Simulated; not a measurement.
{"formula": "AgC3O4N", "space_group": "Pbca", "property": "electric field gradients and quadrupole couplings", "method": {"name": "r²SCAN", "program": "dft", "known_error": "In our tests on 74 crystals, 83 quadrupole couplings of various elements lay typically 10% from the measured ones, and within 25% four times in five, though small ones can be far off."}, "notes": ["The gradients are for atoms at rest. Vzz is the tensor's principal value of largest size. A coupling is the size of eQVzz/h, for the isotope's tabulated quadrupole moment Q (Stone, IAEA, INDC(NDS)-0833, 2021). A site's number counts its element's sites in the structure's order.", "The remaining notes are on the crystal's structure and ground state.", "r²SCAN puts Cu's and Ag's filled d levels too high, so such a compound's gap is typically 0.8 to 1.5 eV too narrow, and can close."], "caution": "Some of these results are doubtful; see the notes after them.", "structure": {"cell": {"a": 7.051, "b": 15.008, "c": 7.672}, "sites": [["Ag", "8c", 0.0802, 0.2083, 0.1002], ["C", "8c", 0.0145, 0.5956, 0.0377], ["C", "8c", 0.0707, 0.0296, 0.3304], ["C", "8c", 0.0768, 0.5628, 0.8742], ["O", "8c", 0.0155, 0.6748, 0.0843], ["O", "8c", 0.1312, 0.6089, 0.5929], ["O", "8c", 0.1366, 0.0616, 0.1959], ["O", "8c", 0.2319, 0.6928, 0.8045], ["N", "8c", 0.1504, 0.6234, 0.7502]], "relaxed_in": "r²SCAN", "starting_structure": "a measured one from the Crystallography Open Database"}, "values": {"sites": {"Ag": {"Vzz_1e21_V_per_m2": -6.61, "asymmetry": 0.58}, "C1": {"Vzz_1e21_V_per_m2": 3.74, "asymmetry": 0.29}, "C2": {"Vzz_1e21_V_per_m2": 3.84, "asymmetry": 0.17}, "C3": {"Vzz_1e21_V_per_m2": 3.26, "asymmetry": 0.23}, "O1": {"Vzz_1e21_V_per_m2": -15.1, "asymmetry": 0.2, "isotope": "17O", "quadrupole_coupling_size_MHz": 9.38, "highest_NQR_line_MHz": 2.79}, "O2": {"Vzz_1e21_V_per_m2": -22.1, "asymmetry": 0.74, "isotope": "17O", "quadrupole_coupling_size_MHz": 13.7, "highest_NQR_line_MHz": 3.77}, "O3": {"Vzz_1e21_V_per_m2": -15.6, "asymmetry": 0.04, "isotope": "17O", "quadrupole_coupling_size_MHz": 9.63, "highest_NQR_line_MHz": 2.89}, "O4": {"Vzz_1e21_V_per_m2": -20.0, "asymmetry": 0.99, "isotope": "17O", "quadrupole_coupling_size_MHz": 12.4, "highest_NQR_line_MHz": 3.27}, "N": {"Vzz_1e21_V_per_m2": 2.36, "asymmetry": 0.41, "Vzz_axis": "at 35° to its shortest bond (to O)", "isotope": "14N", "quadrupole_coupling_size_MHz": 1.16, "highest_NQR_line_MHz": 0.993}}}, "ground_state": {"method": "r²SCAN", "program": "dft", "energy_above_hull_meV_per_atom": 613, "magnetic_order": "none"}, "notes_on_the_results": {"notes": ["By Löwdin's projections, N's p orbital along the axis of Vzz holds 0.96 electrons, and the two across it 1.16 each on average. These counts move charge from anions to cations, so they compare only between sites with like neighbours, and to about 0.03 electron. In our tests an imbalance of under 0.2 electron followed the gradient poorly.", "Where the asymmetry is near 1, Vzz's sign and axis say little."]}, "run_times": {"this_property": ["r²SCAN single point with electric field gradients (72 atoms, 48 k-points): 29 s on 16 vCPUs (AMD EPYC).", "r²SCAN single point (72 atoms, 48 k-points): 51 s on 16 vCPUs (AMD EPYC).", "Together these used 21 vCPU-minutes."]}}